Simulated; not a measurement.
{"formula": "ZnGaAlTeSe3", "space_group": "P1", "property": "electronic permittivity and Born charges", "method": {"name": "HSE06 perturbation theory, with the ions held, on the structure from r²SCAN+rVV10", "program": "dft", "known_error": "In our tests of HSE06 on 19 crystals without moments, the electronic permittivity was typically 2% from the measured one, and at worst 35% too low."}, "notes": ["The indices and the reflectance, at normal incidence, hold well below the gap and above the vibrations, and the polarisability is by Clausius and Mossotti's relation. A single permittivity is a mean over directions, and the single index and the reflectance follow from the mean electronic permittivity. The principal indices are listed lowest first, and the birefringence is their spread.", "Tensors have x along a and y in the plane of a and b, and a Born tensor is that of the atom at its site's listed position, with a row for each direction of the field. An element's sites are numbered in the structure's order.", "The structure's stability wasn't tested in HSE06.", "The values leave out spin–orbit coupling.", "The remaining notes are on the crystal's structure and ground state.", "The gap in r²SCAN+rVV10 is typically 20 to 30% too narrow, by our tests.", "With spin–orbit coupling a gap in r²SCAN+rVV10 is usually too narrow, so it needn't be nearer the real one than the gap without."], "values": {"electronic_permittivity": 6.49, "refractive_index": 2.55, "principal_refractive_indices": [2.526, 2.549, 2.57], "birefringence": 0.045, "reflectance_below_the_gap": 0.19, "electronic_polarisability_Å3_per_formula_unit": 27.5, "electronic_permittivity_tensor": [[6.45, 0.07, -0.05], [0.07, 6.44, -0.01], [-0.05, -0.01, 6.58]], "born_charges_e": [{"site": "Zn", "mean": 2.07, "tensor": [[2.12, -0.36, 0], [0.35, 2.21, 0], [0.05, -0.02, 1.88]]}, {"site": "Ga", "mean": 2.61, "tensor": [[2.41, -0.06, 0], [0.06, 2.41, -0.01], [0.02, 0.03, 3.02]]}, {"site": "Al", "mean": 2.5, "tensor": [[2.59, 0.61, -0.02], [-0.65, 2.49, 0.01], [-0.02, 0.09, 2.42]]}, {"site": "Te", "mean": -1.4, "tensor": [[-1.29, 0.38, -0.36], [0.47, -1.48, -0.47], [-0.28, -0.34, -1.43]]}, {"site": "Se1", "mean": -1.95, "tensor": [[-1.87, 0.32, 0.47], [0.43, -2.03, 0.65], [0.25, 0.38, -1.96]]}, {"site": "Se2", "mean": -1.91, "tensor": [[-1.94, -0.47, 0.44], [-0.31, -1.83, -0.38], [0.44, -0.42, -1.95]]}, {"site": "Se3", "mean": -1.93, "tensor": [[-2.02, -0.43, -0.53], [-0.35, -1.77, 0.2], [-0.45, 0.28, -1.98]]}]}, "structure": {"cell": {"a": 5.646, "b": 5.669, "c": 6.771, "alpha": 113.42, "beta": 113.74, "gamma": 91.04}, "sites": [["Zn", "1a", 0, 0, 0], ["Ga", "1a", 0.2261, 0.7413, 0.4876], ["Al", "1a", 0.4832, 0.518, 0.0021], ["Te", "1a", 0.6199, 0.1418, 0.7199], ["Se", "1a", 0.1025, 0.6117, 0.7395], ["Se", "1a", 0.3775, 0.3831, 0.257], ["Se", "1a", 0.8571, 0.8846, 0.2559]], "relaxed_in": "r²SCAN+rVV10", "starting_structure": "a calculated one from the Open Quantum Materials Database"}, "ground_state": {"method": "r²SCAN+rVV10", "program": "dft", "energy_above_hull_meV_per_atom": 29, "magnetic_order": "none"}, "run_times": {"this_property": ["HSE06 single point (7 atoms, 36 k-points): 34 s on 16 vCPUs (Intel Xeon).", "HSE06 DFPT permittivity and Born charges with their ground state (7 atoms, 36 k-points, further k-points of its own for the field's response): 14 min on 16 vCPUs (Intel Xeon).", "Together these used 3.9 vCPU-hours."]}}